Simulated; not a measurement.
{"formula": "Sr2ZnMnO2S2", "space_group": "P3m1", "property": "lattice thermal conductivity", "of": {"temperature_K": 600}, "method": {"name": "the phonons' Boltzmann equation with three-phonon, four-phonon and isotope scattering but none by spins, and wave-like tunnelling between branches, on forces from r²SCAN", "program": "The DFT code, phono3py 4.13 and FourPhonon 1.3, with our own scripts for the force constants", "known_error": "In our tests near 300 K, some in PBEsol, crystals that were too anharmonic for this method or had imaginary modes came out at 0.3 to 4 times the measured value."}, "notes": ["The crystal is taken as perfectly ordered, and any mixing of its elements on one kind of site, as in a solid solution, would usually lower the conductivity, and greatly if their masses differ widely.", "An element's sites are numbered in the order in which the structure lists them.", "Wavevectors q are in the reciprocal axes of the conventional cell.", "The remaining notes are on the crystal's structure and ground state.", "r²SCAN can choose the wrong magnetic order, or give one to a crystal that really has none."], "caution": "Some of these results are doubtful; see the notes after them.", "values": {"conductivity_W_per_m_K": null}, "structure": {"cell": {"a": 3.937, "c": 11.608}, "sites": [["Sr", "1a", 0, 0, 0], ["Sr", "1b", "1/3", "2/3", 0.4961], ["Zn", "1c", "2/3", "1/3", 0.2298], ["Mn", "1c", "2/3", "1/3", 0.7303], ["O", "1c", "2/3", "1/3", 0.0679], ["O", "1c", "2/3", "1/3", 0.5646], ["S", "1a", 0, 0, 0.3029], ["S", "1b", "1/3", "2/3", 0.8066]], "relaxed_in": "r²SCAN", "starting_structure": "a calculated one from the Open Quantum Materials Database"}, "ground_state": {"method": "r²SCAN", "program": "dft", "energy_above_hull_meV_per_atom": 23, "magnetic_order": "antiferromagnetic"}, "notes_on_the_results": {"notes": ["The conductivity isn't settled, since in displacements as large as thermal motion's at 600 K the cubic forces are 30.1% of the harmonic ones, and we trust force constants of the lattice at rest only up to 30%. Its phonons' widths are on average 4.4% of their frequencies. The fitted force constants give no imaginary phonon.", "The solution itself came to 2.49 W/(m K), as a mean over directions. That and the figures below may be far off, and count as no values. In our tests, crystals that were too anharmonic mostly came out at 0.4 to 0.9 times their measured conductivities, but CuI at 4 times. The force constants were fitted to the forces in 44 randomly displaced supercells, with Born charges found by perturbation theory with PBEsol+U, on the crystal as relaxed in that, with a U of 3.9 eV on Mn.", "By direction, the solution came to 2.64 W/(m K) in the plane of a and b, and 2.18 along c.", "The forces are those of the antiferromagnetic state that was calculated, at 0 K. Its spins then have less symmetry than the crystal, so the fit averages the force constants over their domains, and misses the harmonic forces by 2.2%. Heat that the spins carry is left out, and so is their scattering of phonons. That scattering would lower the lattice's part, above all where the spins are disordered. In our test at 300 K, MnF₂, MnO and MnTe, and NiO and Fe₂O₃ with a U, came out at 0.7 to 1.4 times their measured conductivities, but Cr₂O₃ at 3.4 times.", "The heat capacity is 2.06 MJ/(m³ K). In displacements as large as classical thermal motion's, the cubic forces are 30% of the harmonic ones. The strongest bonds set that figure, which says little of a loosely held atom. Over all the modes, most of which carry little heat, the phonons' widths are on average 4.4% of their frequencies. Four-phonon collisions make 18% of the scattering of those that carry the heat.", "Half of the heat is carried by phonons below 57 cm⁻¹, and nine tenths below 145, in a spectrum that reaches 618 and whose widest gap runs from 408 to 515. Half is carried by free paths of over 12 nm, in modes that hold 1.3% of the heat capacity. Half is carried by phonons that are faster than 2.5 km/s, and half by those that live longer than 4.2 ps. These medians follow whichever modes still carry the heat, so more scattering can raise them.", "By frequency, in steps of 50 cm⁻¹ from zero, the shares of the heat are 44, 30, 16, 4, 1 and 1%, with 5% above 300. By branch, counted from the lowest at each wavevector, the first 6 carry 25, 17, 19, 6, 8 and 3%, and the other 18 together 22%.", "These are the 8 modes with the largest shares of the heat on this mesh of 1,445 wavevectors, each with its number of equivalent wavevectors, its frequency, speed and lifetime, and their joint share: branch 3 at q = (1/17, 0, 0), ×6, 29 cm⁻¹, 5.0 km/s, 21 ps, 4.4%; branch 1 at q = (1/17, 0, 0), ×6, 16 cm⁻¹, 2.6 km/s, 71 ps, 4.1%; branch 1 at q = (1/17, 0, 1/5), ×6, 20 cm⁻¹, 2.5 km/s, 79 ps, 3.8%; branch 1 at q = (0, 1/17, 1/5), ×6, 19 cm⁻¹, 2.5 km/s, 58 ps, 2.7%; branch 3 at q = (0, 0, 1/5), ×2, 27 cm⁻¹, 4.6 km/s, 37 ps, 2.5%; branch 2 at q = (1/17, 0, 0), ×6, 17 cm⁻¹, 3.0 km/s, 34 ps, 2.4%; branch 3 at q = (1/17, 0, 1/5), ×6, 41 cm⁻¹, 5.0 km/s, 7.8 ps, 1.5%; branch 3 at q = (0, 1/17, 1/5), ×6, 41 cm⁻¹, 5.0 km/s, 7.5 ps, 1.4%. The modes nearest Γ also stand for the longer waves that the mesh misses, so their shares, and those of the lowest frequencies, depend on the mesh. The four-phonon rates are sampled at random, so the lifetime and share of a mode that is scattered mostly that way can be far off.", "It would be 23% higher without four-phonon scattering, the same with one isotope of each element, and 2% lower by relaxation times, which treat every collision as resisting the flow. Tunnelling between modes gives 6% of it, or 0.16 W/(m K), which is left out of the shares of the heat above. Our own correction for the longest sound waves, which phono3py's mesh samples poorly, gives 11% of the conductivity. In grains of 100 nm, whose walls scatter every phonon, it is 1.94 W/(m K), or 78% as much. That includes 0.16 W/(m K) of tunnelling, which was calculated again with the walls' scattering added to the modes' widths. Of the heat in those grains, tunnelling aside, half is carried below 74 cm⁻¹ and nine tenths below 172, and the lowest three branches carry 50%. With tunnelling, the conductivity within such a grain is 2.14 W/(m K) along a, 2.14 along b and 1.53 along c. Tunnelling isn't calculated again for the mean values without four-phonon scattering and with one isotope of each element, but is held at 0.16 W/(m K).", "By the fitted force constants, the lowest optical mode at Γ is 67 cm⁻¹, moving the atoms mostly perpendicular to c, with 56% of its kinetic energy on Sr (32% on Sr2 and 24% on Sr1), 17% on Zn and 11% on Mn; and the lowest mode of the waves that double the cell, at A, is 39 cm⁻¹, moving the atoms mostly perpendicular to c, with 44% of its kinetic energy on Sr (27% on Sr1 and 17% on Sr2), 34% on Zn and 14% on S (14% on S1). Under 40 cm⁻¹ the fit can be off by tens of cm⁻¹, and can hide a weak instability. A mode can be low because its atoms are heavy, so these shares needn't show which atom is held most loosely.", "At 600 K its phonons are strongly damped. Heat then also shifts their frequencies, which is left out, and can change the value by a third or more.", "A separate calculation of its harmonic spectrum, by frozen waves, found no imaginary mode at its own wavevectors.", "The remaining notes are on the crystal's structure and ground state.", "A non-collinear magnetic order, of which none was calculated, is likely to be lower.", "In its magnetic order, a distortion shifts atoms by up to 0.02 Å, which is averaged out in the structure that is given.", "Without a U, the gap in r²SCAN of a compound with moments on an open d shell can be several times too narrow."]}, "run_times": {"this_property": ["Drawing of randomly displaced supercells: 2 s on 4 vCPUs (Intel Xeon).", "r²SCAN single point, 48 runs (spin-polarised): from 18 s (128 atoms, 1 k-point) to 1.7 min (160 atoms, 4 k-points) on 16 vCPUs, summing to 32 min.", "PBEsol+U single point (32 atoms, 18 k-points, spin-polarised): 44 s on 4 vCPUs (AMD EPYC).", "PBEsol+U single point (32 atoms, 75 k-points, spin-polarised): 40 s on 16 vCPUs (AMD EPYC).", "PBEsol+U relaxation (32 atoms, 18 k-points, spin-polarised, 5 steps): 29 s on 16 vCPUs (AMD EPYC).", "PBEsol+U single point with band energies, 2 runs (32 atoms, 75 k-points, spin-polarised): 47 s (bands at 13 k-points) and 78 s (bands at 48 k-points) on 16 vCPUs (AMD EPYC).", "PBEsol+U DFPT permittivity and Born charges with their ground state (32 atoms, 24 k-points, further k-points of its own for the field's response, spin-polarised): 2.6 min on 16 vCPUs (AMD EPYC).", "phono3py and FourPhonon, phonon Boltzmann transport with three-phonon scattering and randomly sampled four-phonon processes, after a fit of force constants to given forces (8 atoms, 1,445 three-phonon q-points): 5.1 min on 16 vCPUs (AMD EPYC).", "Together these used 12 vCPU-hours."]}}